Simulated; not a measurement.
{"formula": "NaTlBaO3", "space_group": "C2/c", "property": "orbital make-up of the electronic states", "method": {"name": "r²SCAN, with Löwdin's projections of the states", "program": "our DFT code", "known_error": "In our tests on 61 crystals, our DFT code and VASP agreed within 0.05 eV on a centre and 1 point on a share nine times in ten, but another choice of orbitals often changes a share by 10 to 60% of itself, and typically moves a centre by 0.1 eV, or by 0.3 for an early metal's d and 0.7 for a metal's p."}, "notes": ["Our DFT code projects the states on free atoms' orbitals, made orthogonal by Löwdin's method, and our own script averages over energy, so counts and shares are approximate.", "A shell's centre is the mean energy of the middle 80% of its filled states, over all its element's atoms, and its marks are the means around their 10% and 90% points. Its count includes its share of the bonds, so a formally empty shell has one too.", "What a shell has below the lowest energy that is counted, as in the 2s bands of N, O and F, is left out, so its count can be short.", "Energies are from the valence-band top, and states are counted down to −12 eV, or −17 for Tl 6s and Ba 5p. A shell may have gaps between its marks, so its centre is a mean and needn't be a level. Weight in a distant band can pull a mark far out, and the centre too.", "The shares of the highest filled and the lowest empty state are means over any states that are degenerate with them. Those within 0.3 eV can differ, since a flatter band nearby can outweigh that state.", "The empty d shell of Ba is projected on for the shares, and not for the counts.", "The d shell of Ba is wide enough to take in part of the neighbours' states, so its weight in the filled states can be too high.", "These states are calculated without spin–orbit coupling, which would split Ba 5p and Tl 6p.", "The remaining notes are on the crystal's structure and ground state.", "The gap in r²SCAN is typically 20 to 30% too narrow, by our tests."], "caution": "Some of these results are doubtful; see the notes after them.", "structure": {"cell": {"a": 5.832, "b": 11.753, "c": 5.885, "beta": 104.46}, "sites": [["Na", "4e", 0, 0.0616, 0.25], ["Tl", "4e", 0, 0.4391, 0.25], ["Ba", "4e", 0, 0.7536, 0.25], ["O", "4e", 0, 0.2566, 0.25], ["O", "8f", 0.2345, 0.4373, 0.99]], "relaxed_in": "r²SCAN", "starting_structure": "a calculated one from the Alexandria database"}, "values": {"filled_shells": {"Tl 6s": {"electrons_per_atom": 0.9, "centre_eV": -5.07, "lower_mark_eV": -5.7, "upper_mark_eV": -4.9}, "Tl 6p": {"electrons_per_atom": 0.8, "centre_eV": -2.41, "lower_mark_eV": -6.3, "upper_mark_eV": -1.4}, "Ba 5p": {"electrons_per_atom": 5.9, "centre_eV": -11.18, "lower_mark_eV": -11.6, "upper_mark_eV": -10.4}, "O 2p": {"electrons_per_atom": 5.1, "centre_eV": -1.37, "lower_mark_eV": -3.8, "upper_mark_eV": -0.4}}, "shares_within_0.3_eV_of_the_valence_band_top_percent": {"O 2p": 92, "Ba 5d": 1, "Tl 6p": 1, "the rest": 7}, "shares_within_0.3_eV_of_the_conduction_band_bottom_percent": {"O 2p": 35, "Tl 6s": 15, "Ba 5d": 3, "the rest": 46}, "shares_of_the_highest_filled_state_percent": {"O 2p": 93, "the rest": 7}, "shares_of_the_lowest_empty_state_percent": {"O 2p": 32, "Tl 6s": 14, "Ba 5d": 3, "the rest": 52}}, "ground_state": {"method": "r²SCAN", "program": "our DFT code", "energy_above_hull_meV_per_atom": 0, "magnetic_order": "none"}, "notes_on_the_results": {"notes": ["The highest energy at which Ba 5p holds most of the states is −10.54 eV, and the next band begins 0.20 eV above that.", "The rest of the states lies in shells that aren't named, such as most elements' outer s, or in no orbital, as between the atoms. At the conduction-band bottom it is so large that the named shells are a poor description. Most metals' empty p shells aren't projected on, so their neighbours' counts and shares take in part of that weight."]}, "run_times": {"this_property": ["Our DFT code, r²SCAN single point with density of states, 2 runs (12 atoms, 5×5×5 k-mesh, 1,210-point k-mesh for the density of states): 38 to 45 s each on 16 vCPUs (Intel Xeon).", "Of these, the runs added for the analysis of the shells (methods run: r²SCAN) used 12 vCPU-minutes.", "Of these, the runs added for the analysis of the band edges (methods run: r²SCAN) used 10 vCPU-minutes.", "A calculation may also rest on runs that weren't added for it."]}}